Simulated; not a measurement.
{"formula": "Mn3Fe2Si3", "space_group": "P6_3/mcm", "property": "magnetic moments under pressure", "method": {"name": "r²SCAN, from cells of slightly less and more volume with the shape and atoms relaxed, at 0 K", "program": "dft", "known_error": "In our tests of r²SCAN on three strongly magnetic metals, the net moment's fall with pressure was within 12% of the measured one in two of them, but three times too small in YFe₂, and in 29 crystals whose d ln m/d ln V was 1 or more, another meta-GGA found no magnetic order in half, and typically differed by a factor of two in the rest."}, "notes": ["r²SCAN can give V, Cr or Mn moments that are too large, or that the real metal lacks, and may then make it far too soft. In one test, on ten metals in which a third or more of the atoms were of those elements and had at least 1 μB, three bulk moduli were 24 to 43% below the measured ones, and the rest within 18%.", "The remaining notes are on the crystal's structure and ground state.", "r²SCAN can give a metal moments that are too large, or that the real one lacks, and can choose the wrong order.", "r²SCAN's large moments on Mn made several metals' volumes over 5% too large in our tests."], "structure": {"cell": {"a": 6.919, "c": 4.702}, "sites": [["Mn", "6g", 0.2384, 0, 0.25], ["Fe", "4d", "1/3", "2/3", 0], ["Si", "6g", 0.5978, 0, 0.25]], "relaxed_in": "r²SCAN", "starting_structure": "a calculated one from the Open Quantum Materials Database"}, "values": {"log_moment_slope_with_log_volume": 0.84, "hydrostatic_bulk_modulus_GPa": 160}, "ground_state": {"method": "r²SCAN", "program": "dft", "energy_above_hull_meV_per_atom": 0, "magnetic_order": "ferromagnetic"}, "notes_on_the_results": {"notes": ["With 2% less and more volume (steps of 0.02 in ln V), and the shape and atoms relaxed, in the same magnetic order, the pressure changes by +3.34 and −3.07 GPa, which is a bulk modulus of 160 GPa. Each 1% of volume changes a by 0.33% and c by 0.34%.", "The integral of the spin density's size, which is 1.85 μB per atom, changes by −1.70% when squeezed and by +1.65% when stretched, so d ln m/d ln V is 0.84. The net moment changes by −0.186 and +0.173 μB per formula unit."]}, "run_times": {"this_property": ["r²SCAN relaxation in a fixed cell, 5 runs (16 atoms, 539 k-points, spin-polarised): from 50 s (2 steps) to 74 s (3 steps) on 16 vCPUs (AMD EPYC), summing to 5.2 min."]}}